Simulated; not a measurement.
{"formula": "Fe2RhIr9", "space_group": "P4/mmm", "property": "plasma frequency and Fermi velocity", "method": {"name": "r²SCAN", "program": "The DFT code and BoltzTraP2 26.3.1", "known_error": "In our tests on 28 metals, its plasma frequencies missed the measured ones by 13% in the median and were mostly too high, most of all in the magnets Fe and FeSn, at 1.7 and 2.6 times the measured."}, "notes": ["BoltzTraP2 interpolated the bands from 14178 irreducible k-points. The sums over the Fermi surface are at 300 K, without spin–orbit coupling. The plasma frequency is Drude's, unscreened. All electrons are taken to have one mean free path λ, which isn't calculated. Correlations that make electrons heavier are left out.", "These are the figures of the magnetic order that is given, and can change much with that order.", "The remaining notes are on the crystal's structure and ground state.", "r²SCAN puts the magnetic metals Cr, Fe and Co too low in energy beside many of their compounds, so one that has been made can seem unstable, most of all where that element is among its competing phases.", "r²SCAN can give a metal moments that are too large, or that the real one lacks, and can choose the wrong order."], "values": {"plasma_frequency_eV": 3.9, "rms_fermi_velocity_1e5_m_per_s": 3.02, "resistivity_times_mean_free_path_1e-16_ohm_m2": 11.1, "lowest_plasma_frequency_eV": 3.49, "highest_plasma_frequency_eV": 4.1, "resistivity_times_mean_free_path_along_best_axis_1e-16_ohm_m2": 10.1, "resistivity_times_mean_free_path_along_worst_axis_1e-16_ohm_m2": 14.0}, "structure": {"cell": {"a": 3.813, "c": 11.465}, "sites": [["Fe", "2g", 0, 0, 0.3354], ["Rh", "1a", 0, 0, 0], ["Ir", "1c", 0.5, 0.5, 0], ["Ir", "2e", 0, 0.5, 0.5], ["Ir", "2h", 0.5, 0.5, 0.3341], ["Ir", "4i", 0, 0.5, 0.1674]], "relaxed_in": "r²SCAN", "starting_structure": "a calculated one from the Alexandria database"}, "ground_state": {"method": "r²SCAN", "program": "dft", "energy_above_hull_meV_per_atom": 30, "magnetic_order": "antiferromagnetic"}, "notes_on_the_results": {"notes": ["The plasma frequency is 4.10 eV in the ab plane and 3.49 along c, with a root mean square of 3.90. On their own k-mesh, these sums have 0.89 states per eV and atom at the Fermi level.", "The resistivity times λ is 10.1 × 10⁻¹⁶ Ω m² in the ab plane and 14.0 along c, with a harmonic mean of 11.1."]}, "run_times": {"this_property": ["r²SCAN single point with band energies, 103 runs (24 atoms, 400 k-points, spin-polarised): from 79 s (bands at 160 k-points) to 7.4 min (bands at 253 k-points) on 16 vCPUs, summing to 6.3 h.", "BoltzTraP2, band interpolation and Boltzmann transport, 5 runs (24 atoms): from 7 s (40 bands, 55 irreducible k-points) to 53 s (42 bands, 1,921 irreducible k-points) on 4 vCPUs (AMD EPYC), summing to 94 s.", "BoltzTraP2, band interpolation and Boltzmann transport, 2 runs (24 atoms, 42 bands): 2.4 min (5,016 irreducible k-points) and 15 min (14,178 irreducible k-points) on 32 vCPUs (AMD EPYC).", "Together these used 110 vCPU-hours."]}}